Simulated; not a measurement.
{"formula": "SmPS", "space_group": "Pnma", "property": "band gap under pressure", "method": {"name": "r²SCAN, from cells of slightly less and more volume with the shape and atoms relaxed, at 0 K", "program": "our DFT code", "known_error": "In our tests of r²SCAN on nine mostly stiff crystals without moments, the gap's dE/d ln V was on average 1.0 eV from the measured one and its dE/dP 7 meV per GPa, though a soft crystal's error per GPa can be many times that; none of those tests used our PAW files with 4f in the core."}, "notes": ["With 4f held in the core, the band edges are those of the other electrons, and the real crystal may have a 4f level between them.", "The remaining notes are on the crystal's structure and ground state.", "Sm is calculated as trivalent, with its 4f electrons held in the core, so their moment and levels are left out. Its PAW file is pslibrary's, regenerated with an added f projector that was set by agreement with VASP.", "Sm's empty 4f level may really lie below the conduction band, and narrow the gap."], "caution": "The crystal's structure or ground state is in some doubt; see the notes after the results.", "structure": {"cell": {"a": 5.498, "b": 5.44, "c": 16.996}, "sites": [["Sm", "4c", 0.0151, 0.25, 0.1475], ["Sm", "4c", 0.4839, 0.25, 0.8623], ["P", "8d", 0.1988, 0.5424, 0.9972], ["S", "4c", 0.0112, 0.25, 0.3169], ["S", "4c", 0.4852, 0.25, 0.6892]], "relaxed_in": "r²SCAN", "starting_structure": "a calculated one from the Materials Project"}, "values": {"gap_slope_with_pressure_meV_per_GPa": 19.3, "gap_slope_with_log_volume_eV": -1.61, "least_direct_gap_slope_with_log_volume_eV": 1.23, "hydrostatic_bulk_modulus_GPa": 83.4}, "ground_state": {"method": "r²SCAN", "program": "our DFT code", "energy_above_hull_meV_per_atom": 0, "band_gap_eV": 0.57, "magnetic_order_without_4f_moments": "none"}, "notes_on_the_results": {"notes": ["With 2% less and more volume (steps of 0.02 in ln V), and the shape and atoms relaxed, the pressure changes by +1.74 and −1.59 GPa, which is a bulk modulus of 83.4 GPa. Each 1% of volume changes a by 0.34%, b by 0.31% and c by 0.35%.", "The r²SCAN gap changes by +31 meV when squeezed and by −34 meV when stretched, so dE/d ln V is −1.61 eV and dE/dP is 19.3 meV per GPa.", "The least direct gap changes by −25 meV when squeezed and by +24 meV when stretched, so its dE/d ln V is 1.23 eV and its dE/dP is −14.7 meV per GPa.", "The remaining notes are on the crystal's structure and ground state.", "Learned potentials relaxed some other structures of this formula and put them higher, and DFT didn't calculate them, so one may still be lower.", "At its size, the gap in r²SCAN is typically 20 to 40% too narrow, by our tests, and can be under half the real one."]}, "run_times": {"this_property": ["Our DFT code, r²SCAN relaxation in a fixed cell, 6 runs (24 atoms, 100 k-points): from 23 s (3 steps) to 38 s (4 steps) on 16 vCPUs (AMD EPYC), summing to 3.0 min.", "Our DFT code, r²SCAN single point with band energies, 3 runs (24 atoms, 50 k-points, bands at 34 k-points): 13 to 18 s each on 16 vCPUs (AMD EPYC), summing to 46 s.", "Together these used 61 vCPU-minutes."]}}